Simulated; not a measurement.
{"formula": "MgPdRh2O6", "space_group": "Cmmm", "property": "orbital make-up of the electronic states", "method": {"name": "r²SCAN, with Löwdin's projections of the states", "program": "our DFT code", "known_error": "In our tests on 61 crystals, our DFT code and VASP agreed within 0.05 eV on a centre and 1 point on a share nine times in ten, but another choice of orbitals often changes a share by 10 to 60% of itself, and typically moves a centre by 0.1 eV, or by 0.3 for an early metal's d and 0.7 for a metal's p."}, "notes": ["Our DFT code projects the states on free atoms' orbitals, made orthogonal by Löwdin's method, and our own script averages over energy, so counts and shares are approximate.", "A shell's centre is the mean energy of the middle 80% of its filled states, over all its element's atoms, and its marks are the means around their 10% and 90% points. Its count includes its share of the bonds, so a formally empty shell has one too.", "What a shell has below the lowest energy that is counted, as in the 2s bands of N, O and F, is left out, so its count can be short.", "Energies are from the Fermi level, and states are counted down to −12 eV. A shell may have gaps between its marks, so its centre is a mean and needn't be a level. Weight in a distant band can pull a mark far out, and the centre too.", "Densities of states are of both spins, and are converged to about 5%, except beside narrow peaks and in dips. Those at the Fermi level are averaged over about 0.1 eV, so beside a steep edge they take in its tail.", "The rest of the states lies in shells that aren't named, such as most elements' outer s, or in no orbital, as between the atoms. Most metals' empty p shells aren't projected on, so their neighbours' counts and shares take in part of that weight.", "The remaining notes are on the crystal's structure and ground state.", "Without a U, r²SCAN can turn an insulating oxide or halide with moments into a metal.", "r²SCAN can give a metal moments that are too large, or that the real one lacks, and can choose the wrong order."], "caution": "The crystal's structure or ground state is in some doubt; see the notes after the results.", "values": {"filled_shells": {"Pd 4d": {"electrons_per_atom": 8.4, "centre_eV": -2.84, "lower_mark_eV": -6.6, "upper_mark_eV": -0.8}, "Rh 4d": {"electrons_per_atom": 7.0, "centre_eV": -3.03, "lower_mark_eV": -6.8, "upper_mark_eV": -0.5}, "O 2p": {"electrons_per_atom": 4.9, "centre_eV": -4.12, "lower_mark_eV": -6.8, "upper_mark_eV": -1.1}}, "states_at_the_fermi_level_per_eV_per_atom": 0.4, "mean_states_per_eV_per_atom_in_ranges_from_the_fermi_level": {"−1.5 to 0 eV": 0.82, "−0.3 to 0 eV": 0.37, "0 to 0.3 eV": 0.47, "0 to 1.5 eV": 0.13}, "shares_at_the_fermi_level_percent": {"Rh 4d": 49, "O 2p": 36, "Pd 4d": 12, "the rest": 4}, "states_at_the_fermi_level_per_eV_per_atom_of_its_element": {"Pd 4d": 0.47, "Rh 4d": 0.97, "O 2p": 0.24}}, "structure": {"cell": {"a": 7.107, "b": 9.916, "c": 3.11}, "sites": [["Mg", "2a", 0, 0, 0], ["Pd", "2b", 0.5, 0, 0], ["Rh", "4f", 0.25, 0.25, 0.5], ["O", "4j", 0, 0.1523, 0.5], ["O", "8p", 0.2018, 0.3683, 0]], "relaxed_in": "r²SCAN", "starting_structure": "a calculated one from the Open Quantum Materials Database"}, "ground_state": {"method": "r²SCAN", "program": "our DFT code", "energy_above_hull_meV_per_atom": 60, "magnetic_order": "ferromagnetic"}, "notes_on_the_results": {"notes": ["Within 1.5 eV of the Fermi level the density of states, per eV and atom and averaged over about 0.1 eV, is highest (1.14) at −0.55 eV. Unaveraged, it is under 0.002, as in a gap or a very light band, from about +0.68 to +1.53 eV.", "The remaining notes are on the crystal's structure and ground state.", "The ground state leaves out spin–orbit coupling, which is strong on Rh, and can change or remove the moments, and with them the order and any gap."]}, "run_times": {"this_property": ["Our DFT code, r²SCAN single point with density of states (10 atoms, 396 k-points, 3,024-point k-mesh for the density of states, spin-polarised): 47 s on 16 vCPUs (AMD EPYC)."]}}